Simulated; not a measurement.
{"material": "amorphous B₅₃Si₄₇ oxide", "nominal_atomic_percent": {"B": 19.38, "O": 63.44, "Si": 17.18}, "how_its_cells_were_made": "The learned potential PET-MAD-S 1.6 cooled 6 melts of about 101 atoms (starting temperature 4000 to 4500 K) at 110 to 120 K/ps, with its pressure corrected to DFT's, to 45% of their starting temperature, and then to 300 K in a few ps. VASP, in r²SCAN+rVV10 without spin, then relaxed each glass's atoms and volume at 0 K. Springs kept the hot anions from pairing. So fast a quench leaves more disorder than a real glass has, and the composition may really crystallise or unmix.", "caution": "Some of these results are doubtful; see the notes after them.", "cell": "Number 1 of 6. One cell's values scatter about the glass's.", "atoms_in_the_cell": {"B": 20, "O": 64, "Si": 17}, "structure": {"method": "A learned potential's quench, last relaxed in r²SCAN+rVV10 by our DFT code.", "cubic_cell_side_angstrom": 11.442, "positions_angstrom": {"B": [[9.07, 9.24, 3.83], [2.18, 6.59, 11.34], [6.0, 5.38, 2.46], [7.19, 2.4, 4.05], [5.91, 5.28, 8.26], [0.83, 3.43, 7.45], [7.09, 6.53, 11.44], [0.25, 8.3, 11.08], [7.33, 4.26, 0.79], [8.99, 6.11, 5.82], [4.35, 10.42, 10.37], [4.93, 2.44, 3.38], [8.26, 2.41, 1.94], [8.95, 0.16, 7.49], [0.88, 6.78, 7.13], [2.1, 9.78, 11.0], [6.44, 2.96, 7.8], [3.74, 3.3, 10.38], [5.38, 0.17, 2.26], [10.72, 7.41, 4.28]], "O": [[8.71, 11.08, 6.27], [4.45, 4.46, 10.54], [1.95, 2.72, 7.75], [4.31, 2.19, 9.83], [8.66, 1.1, 1.93], [10.36, 1.22, 4.84], [0.16, 4.4, 11.08], [3.02, 7.11, 4.26], [8.05, 11.38, 8.48], [7.67, 5.28, 11.42], [5.14, 11.18, 9.56], [7.66, 1.32, 4.72], [7.09, 6.08, 2.95], [5.58, 4.04, 7.77], [10.12, 0.84, 7.71], [10.3, 8.65, 3.92], [4.22, 10.9, 2.3], [7.22, 5.63, 8.49], [7.66, 0.24, 11.12], [0.83, 9.44, 10.62], [10.37, 8.18, 11.36], [4.3, 8.23, 2.19], [10.86, 2.36, 9.73], [9.49, 4.58, 9.37], [2.46, 3.19, 10.83], [0.41, 4.38, 8.35], [8.98, 10.6, 3.81], [7.98, 3.04, 3.13], [1.48, 3.32, 1.81], [4.73, 5.73, 2.8], [7.94, 8.48, 3.73], [6.54, 10.95, 1.97], [10.08, 6.56, 5.13], [8.39, 9.37, 10.09], [5.4, 1.51, 2.47], [1.01, 0.49, 8.84], [4.89, 9.77, 0.01], [9.23, 5.24, 6.83], [1.9, 4.73, 4.0], [5.94, 1.69, 7.87], [2.99, 10.34, 10.13], [0.99, 7.19, 11.37], [2.45, 9.54, 0.87], [1.47, 6.14, 6.15], [3.65, 2.88, 3.38], [8.82, 9.9, 1.19], [8.1, 3.12, 0.79], [10.1, 11.35, 10.14], [7.8, 3.18, 7.82], [1.23, 0.72, 6.22], [7.83, 7.57, 0.43], [7.72, 6.47, 5.49], [0.5, 7.0, 3.82], [1.2, 2.2, 4.09], [6.21, 4.36, 1.59], [3.49, 0.66, 7.76], [4.93, 6.14, 8.66], [2.32, 5.49, 0.71], [0.36, 7.41, 8.03], [5.89, 2.87, 4.27], [0.09, 3.12, 6.33], [3.23, 6.93, 10.52], [5.58, 7.62, 4.43], [5.77, 6.7, 11.13]], "Si": [[10.91, 0.88, 9.14], [2.09, 3.28, 3.31], [3.99, 9.58, 1.37], [1.71, 6.22, 4.52], [1.57, 4.09, 0.4], [7.94, 11.27, 1.23], [8.47, 4.65, 8.13], [8.98, 0.37, 4.86], [4.71, 1.08, 8.74], [8.87, 8.72, 0.05], [0.33, 1.79, 5.38], [4.57, 6.05, 10.25], [4.38, 7.2, 3.42], [8.51, 10.97, 9.95], [1.95, 1.08, 7.64], [10.96, 3.96, 9.66], [7.11, 7.18, 4.16]]}}, "density": {"method": "The volume that VASP's r²SCAN+rVV10 gave after the learned potential's quench.", "known_error": "It was 4% from the measured density (root mean square) in 45 oxide glasses and dense films.", "g_per_cm3": 1.9}, "thermal_conductivity": {"method": "Calculated by the harmonic theory of Allen and Feldman, in r²SCAN+rVV10 without spin, by our plane-wave PAW DFT code. That relaxed the cell's atoms again at its volume, to 0.003 eV/Å, and found its force constants by perturbation theory, at 500 eV and Γ. They were interpolated to 4×4×4 wavevectors, with the long-ranged forces of the Born charges. A mode's diffusivity sums its couplings to the others by the heat flux, and we gave that sum's delta function a Gaussian's standard deviation of 1.8 meV, which is four spacings of the lower half of the modes. The modes have Bose–Einstein statistics, and the structure is frozen at every temperature. Anharmonicity, the long free paths of sound waves, any electrons' heat and a film's interfaces are left out.", "known_error": "It usually reads low, and it failed its check on films. For about 55 bulk oxide glasses at room temperature, it gave a median 0.8 of the measured value, and 0.65 to 1.1 for eight in ten. About a quarter of those were measured as diffusivities, which we multiplied by our own heat capacities. For 19 oxide and nitride films the median was 0.8 too, but that range was 0.5 to 1.6, and it predicted the changes between one laboratory's films no better than assuming none. In–Zn and In–Ga–Zn oxides read 0.45 to 0.75, and no oxide of Hf or Zr could be checked. Other temperatures are nearly unchecked, and the cold values can be much lower still, as Si₃N₄'s was at 100 K.", "at_300_k_w_per_m_k": 0.615, "along_x_y_and_z_at_300_k_w_per_m_k": [0.768, 0.6, 0.478], "by_temperature_w_per_m_k": {"100 K": 0.321, "150 K": 0.426, "200 K": 0.505, "250 K": 0.566, "300 K": 0.615, "400 K": 0.689, "500 K": 0.74, "600 K": 0.777}}, "dielectric_response": {"method": "Perturbation theory in r²SCAN+rVV10 by our DFT code, on a shifted 2×2×2 mesh, with the ions' part from the harmonic modes at Γ. One soft mode can dominate that part in a cell.", "known_error": "These weren't themselves checked against measurements. In 356 oxide cells both constants were a median 2% above those of a method in VASP, whose static constant erred by about 25% against measured oxides. That one was 1.6 to 1.8 times too high for five of nine films with much La or Zr, and only 0.4 to 0.6 of the four highest measured constants, those of Nb₂O₅, SrTa₂O₆, LaLuO₃ and a bismuth borate.", "electronic_dielectric_constant": 2.04, "static_dielectric_constant": 3.35, "mean_born_charges_e": {"B": 2.13, "O": -1.52, "Si": 3.21}}, "notes_on_the_results": {"caution": ["In this cell, as last relaxed in r²SCAN+rVV10 by our DFT code, boron has only two neighbours within 2 Å at 1 of 20 sites. The learned potential's fast quench often leaves such atoms, which a real glass needn't have. In r²SCAN+rVV10, cells with them typically have a harmonic mode at 1,800 to 2,100 cm⁻¹, which cells without them lack."]}, "run_times": ["r²SCAN+rVV10 relaxation, perturbation theory with a field and Allen–Feldman sums in our DFT code (101 atoms): 461 s on 16 vCPUs (AMD EPYC)."]}